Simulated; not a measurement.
{"formula": "Si2ON2", "space_group": "Cmc2_1", "property": "point defect", "of": {"defect": "Cr on Si's site"}, "method": {"name": "DD-RSH-CAM supercell at one k-point, with the atoms relaxed from where r²SCAN left them after a search in PBEsol, and corrected for its size", "program": "VASP 6.6.1, with our DFT code for the band gap and the permittivities, and pydefect 0.10.1 for the correction", "known_error": "Only four levels of V to Ni in semiconductors were checked, which were 0.5 eV from measured ones on average and up to 1.2; those tests had no relaxation in the hybrid. This method failed a later check on 3d metals on a host atom's site, though it would have passed without the cases in Ge. It missed 4 of 13 measured levels, and we allowed at most a fifth. With each missed one put at a band edge, it was off by 27% of the gap on average, and a guess of mid-gap by 28%. That leaves out 32 more, which it hadn't settled or hadn't been run for. Of the 8 in hosts other than Ge it missed 1, and was off by 19%, against that guess's 23%."}, "notes": ["Charges from +2 to −4 were calculated, in a supercell of 80 atoms whose images lie 10.5 Å apart. There, at one mean-value k-point, away from Γ, VASP relaxed 59 defect structures with PBEsol, and then, with r²SCAN, the best at each charge that the defect held. A relaxation stops, often at its first step in the second functional, once it is predicted to gain under 4 meV more in the first or 8 meV in the second, and that gain is counted. One that runs out of steps may have up to 50 meV left. The size correction (after Kumagai and Oba) uses a static permittivity of 5.3 to 6.4 by axis.", "Only the nearest neighbours are listed, so longer bonds may be left out.", "The remaining notes are on the crystal's structure and ground state.", "The gap in r²SCAN is typically 20 to 30% too narrow, by our tests."], "caution": "Some of these results are doubtful; see the notes after them.", "values": {"stable_charges": null, "transition_levels": null}, "structure": {"cell": {"a": 8.885, "b": 5.501, "c": 4.856}, "sites": [["Si", "8b", 0.1768, 0.1506, 0], ["O", "4a", 0, 0.2108, 0.0513], ["N", "8b", 0.2183, 0.1241, 0.6552]], "relaxed_in": "r²SCAN", "starting_structure": "a measured one from the Crystallography Open Database"}, "ground_state": {"method": "r²SCAN", "program": "our DFT code", "energy_above_hull_meV_per_atom": 0, "magnetic_order": "none"}, "notes_on_the_results": {"notes": ["The defect's levels aren't settled, since at a charge of +2 a run didn't finish or didn't settle. The study goes on without counting those runs of the defect, so none of the numbers below is settled.", "VASP then relaxed the perfect cell and seven of the defect's structures in DD-RSH-CAM, on the same lattice. The perfect cell's atoms moved by up to 0.10 Å, which gained 0.27 eV, and the defect's structures were given the same moves beforehand. The valence-band top is the perfect cell's highest level, moved by r²SCAN's step from its k-point to the true top. The gap of 8.13 eV is DD-RSH-CAM's by our DFT code on r²SCAN's structure, less the 0.11 eV by which relaxing narrowed it at the cell's k-point. DD-RSH-CAM's share of exact exchange falls from 100% at short range to 31% at long range, which is the inverse of the crystal's electronic permittivity, and is half way between at 0.3 Å.", "As the Fermi level rises through the gap, the defect's charge goes from +1 to 0, then −1, then −2, then −4. (+1/0) lies 1.10 eV above the valence-band top and 7.03 eV below the conduction-band bottom. (0/−1) lies 3.58 eV above the valence-band top and 4.55 eV below the conduction-band bottom. (−1/−2) lies 6.08 eV above the valence-band top and 2.05 eV below the conduction-band bottom. (−2/−4) lies 7.72 eV above the valence-band top and 0.41 eV below the conduction-band bottom. It takes more than one electron at once (negative U), and there the charge −3 lies 0.31 eV higher.", "Counting from the valence-band top, the study from r²SCAN's energies, in HSE06's gap of 6.6 eV, has (+2/+1) at 0.01 eV; (+1/0) at 1.30 eV; (0/−1) at 3.75 eV; (−1/−2) at 5.45 eV; (−2/−3) at 6.21 eV; (−3/−4) at 6.52 eV. That puts (+2/+1) 6.60 eV, (+1/0) 5.31 eV, (0/−1) 2.86 eV, (−1/−2) 1.15 eV, (−2/−3) 0.39 eV and (−3/−4) 0.08 eV below HSE06's conduction-band bottom.", "At a charge of +1, with one unpaired electron and 68% of the atoms' spin on one Cr, it has 1 O at 1.70 Å and 3 N at 1.78 to 1.88 Å, where Si had 1 O at 1.61 Å and 3 N at 1.72 Å. At a charge of 0, with two unpaired electrons and 93% of the atoms' spin on one Cr, it has 1 O at 1.71 Å and 3 N at 1.82 Å, where Si had 1 O at 1.61 Å and 3 N at 1.72 Å. At a charge of −1, with three unpaired electrons and 97% of the atoms' spin on one Cr, it has 1 O at 1.83 Å and 3 N at 1.91 Å, where Si had 1 O at 1.61 Å and 3 N at 1.72 Å. At a charge of −2, with four unpaired electrons and 97% of the atoms' spin on one Cr, it has 1 O at 1.89 Å and 3 N at 1.98 to 2.07 Å, where Si had 1 O at 1.61 Å and 3 N at 1.72 Å, and lies 0.3 Å off the site. At a charge of −4, with four unpaired electrons and 97% of the atoms' spin on one Cr, it has 1 O at 2.01 Å, 3 N at 2.08 to 2.16 Å and 1 Si at 2.41 Å, where Si had 1 O at 1.61 Å and 3 N at 1.72 Å, and lies 0.6 Å off the site, and one O atom has moved 1.8 Å off its site.", "The defect's own relaxation in DD-RSH-CAM gained 0.12 eV at +2, 0.30 eV at +1, 0.02 eV at 0, 0.04 eV at −1, 0.11 eV at −2, 0.27 eV at −3 and 0.24 eV at −4.", "At a charge of 0 the defect can capture an electron from the conduction-band bottom, which frees 4.55 eV. Its luminescence isn't settled, since its levels aren't, so these numbers are only for information. The atoms then move, by 2.4 amu^½ Å in mass-weighted distance, and give 1.18 eV to phonons, so the emission peaks at 3.37 eV. Of that relaxation, 0.31 eV is the correction for the cell's size, mostly for the ions' polarisation beyond it. The motion and its forces are only those within the cell. By the forces that set off that motion, the phonons' mean energy is 121 meV, and so the Huang–Rhys factor is 9.8. That makes the band 0.89 eV wide at half its height in the cold, and 0.90 eV at 300 K. The two states' parabolas cross 2.4 eV up, which is the classical barrier to capture without light. Any error in DD-RSH-CAM's gap passes into these energies.", "At a charge of +2 at least one starting structure didn't settle, or rearranged the whole cell, and is left out. Where Cr has a partly filled d or f shell, its levels are less sure, since its starting structures and spins come from semilocal functionals, and a hybrid too can misplace such a shell.", "No functional gave this defect settled charges or levels, so there are none to compare.", "Across a series of dopants on Si's site in this crystal, r²SCAN, HSE06 and DD-RSH-CAM mostly agree on the trend of the levels that all three give as values. Among 9 dopants, 36 pairs of those levels have the same charges and lie at least 5% of the gap apart in some functional, and all three put 34 of these pairs in the same order. That leaves out any level that one of them doesn't settle, on which they may agree less. On whether a dopant can turn positive, negative, both or neither anywhere in the gap, they agree for 6 of the 7 whose stable charges all three give."]}, "run_times": {"this_property": ["Our DFT code, r²SCAN DFPT permittivity and Born charges with their ground state (10 atoms, 72 k-points, further k-points of its own for the field's response): 9 s on 4 vCPUs (AMD EPYC).", "Our DFT code, RPA@r²SCAN dielectric matrix at one q-point with its ground state (10 atoms, 6 k-points, 1,065 empty bands, 150 eV screening cutoff): 17 s on 16 vCPUs (AMD EPYC).", "Our DFT code, DD-RSH-CAM single point (10 atoms, 60 k-points): 16 s on 16 vCPUs (AMD EPYC).", "Our DFT code, DD-RSH-CAM's screened stand-in single point with band energies (10 atoms, 60 k-points, bands at 2 k-points): 23 s on 16 vCPUs (AMD EPYC).", "Our DFT code, r²SCAN single point (10 atoms, 72 k-points): 4 s on 4 vCPUs (AMD EPYC).", "Our DFT code, HSE06 single point with band energies (10 atoms, 60 k-points, bands at 2 k-points): 28 s on 16 vCPUs (AMD EPYC).", "Our DFT code, r²SCAN single point with band energies (10 atoms, 180 k-points, bands at 4 k-points): 5 s on 4 vCPUs (AMD EPYC).", "Our DFT code, r²SCAN DFPT Γ-point phonons, permittivity and Born charges with their ground state (10 atoms, 72 k-points, further k-points of its own for the field's response): 14 s on 16 vCPUs (AMD EPYC).", "pydefect, finite-size charge corrections, 62 runs: 1 to 4 s each on 4 vCPUs, summing to 2.3 min.", "Its runs, timed or not, include those on the perfect crystal, and the semilocal search for the defect's structures."]}}